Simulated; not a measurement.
{"step": "CH3CHCHC* → CH3CCHC* + H*", "face": "Ir(100)", "about": "Part of a network of reactions for the thermal atomic layer deposition of Ir on itself. The slab was cut from the crystal at rev-vdW-DF2's lattice (a = 3.859 Å), and is 7.7 Å thick, with its lowest 60% of atoms held. In rev-vdW-DF2 its surface energy is 22% above that of the lowest face that was tried, (111). In rev-vdW-DF2's tests of this slab with Cl, CO and an adatom, a finer k-mesh than the energies' moved an energy of adsorption by up to 0.009 eV (0.5%), a wider cell (where the site was the same) by 0.02 eV (0.9%), and more held layers by 0.06 eV (3.3%), where the percentages are of those energies' mean size. This face is as it was cut. A real clean Ir(100) takes on a denser, nearly hexagonal top layer, which many adsorbates undo, and which wasn't calculated.", "method": "Plane-wave PAW DFT in our DFT code. rev-vdW-DF2 made the structures and vibrations, from starts that learned potentials proposed, and r²SCAN+rVV10, optB88-vdW and RPBE are single points on those structures. optB88-vdW is close kin to rev-vdW-DF2, so their agreement shows little, and RPBE has no dispersion, so it binds large fragments too weakly. A star marks what is adsorbed. Each fragment is alone in its cell on a clean face, where a film that grows is crowded and rough. Energies are electronic, with no zero-point energy unless they say so. The slab is Ir80, with its lowest 48 atoms held, in a cell of 1.19 nm² by 25 Å, with a dipole correction. Its k-mesh is 2×2 shifted for structures and 3×3 shifted for energies, which are extrapolated from a Gaussian smearing of 0.2 eV. Each energy had a search for lower electronic states. rev-vdW-DF2's also tested for a magnet, and the other methods have spin only where it found one. Wavenumbers are with the slab held still, so by the reduced mass the stretch of a bond to one of its atoms is too low, by up to about half where that atom is much the lighter. Reactants and products are each at their lowest found, and apart, from runs that aren't among those timed here. Atoms count as bonded within 1.22 times the sum of their covalent radii plus 0.1 Å, and hollows of different stacking aren't told apart.", "search": "The learned potential PET-MAD began 18 scans and 40 guesses with the bonds half made, and refined the lowest, which it also tried at 24 other places. Another learned potential climbed from 32 copies of the lowest tops. DFT tried 2 of the lowest paths, and a lower one may exist. Moves between sites and conformers are taken to be faster than the step. One calculator jumped between all these structures, which is the likely cause of any warning on its trajectory's energy.", "known_errors": ["Against 15 barriers of small molecules on Ru, Rh, Ir and NiAl, derived from measurements (three are those of functionals that match molecular beams, one of them RPBE), the mean absolute error was 0.41 eV (46% of the mean size) in rev-vdW-DF2, 0.50 (55%) in r²SCAN+rVV10, 0.35 (39%) in optB88-vdW and 0.16 (18%) in RPBE. On average rev-vdW-DF2 put the 7 from the gas 0.56 eV (77%) too low, the 5 splittings on the surface 0.29 eV (31%) too low and the 3 recombinations 0.28 eV (22%) too high. In rev-vdW-DF2, 29 differences between them of over 0.2 eV (0.87 on average) were 58% off, and 86% had the right sign. So rev-vdW-DF2 missed our pass mark (0.2 eV and 25%, with differences under 50% off and 85% right in sign). RPBE met it. Trends between faces are barely tested. No measured case had a halogen, a precursor or a large ligand, or was on Mo or a silicide.", "A random 162 steps were searched again on PET-MAD alone, about three times as hard and from another seed. In rev-vdW-DF2 its top was over 0.1 eV lower (about 14% of a typical barrier) in 24, and that much higher in 11. Only 10 of the lower ones were converged saddles that lead to the products, and those were at most 0.5 eV lower.", "As a test of the program alone, VASP made r²SCAN+rVV10 single points on the same structures for 1099 steps of smaller fragments without spin. Its barriers differed from our DFT code's by a mean 0.004 eV (0.6% of their mean size), and by at most 0.03."], "outcome": "The top is a saddle that was converged on DFT's forces, with a negative curvature along its mode. DFT relaxations from its two sides gave the structures before and after it. Those could stop at 0.05 eV/Å, so either may be a shelf and no true minimum.", "top_above_the_reactants_eV": {"rev-vdW-DF2": 0.6, "r²SCAN+rVV10": 0.59, "optB88-vdW": 0.65, "RPBE": 0.72, "range": "0.13 eV, 20% of their mean size (0.06 eV without RPBE)"}, "reaction_energy_eV": {"rev-vdW-DF2": -0.19, "r²SCAN+rVV10": -0.26, "optB88-vdW": -0.14, "RPBE": -0.05, "range": "0.21 eV, 131% of their mean size (0.12 eV without RPBE)", "signs": "agree"}, "rates": {"about": "By transition-state theory, at kT/h over the highest in free energy of the top and the two sides, with no tunnelling, diffusion or count of equivalent paths. Where two fragments meet, a constant is per site, and is to be multiplied by both coverages. The adsorbate's atoms vibrate harmonically on a rigid slab, with imaginary modes and those under 50 cm⁻¹ raised to that, which understates the entropy of what is loosely bound.", "°C": [200, 300, 400], "forward": {"rev-vdW-DF2_zero_point_change_to_the_top_eV": -0.13, "rev-vdW-DF2_prefactor_over_the_top_at_300_°C_per_s": "3.4e+12", "log10_rate_constant_per_s": {"rev-vdW-DF2": [7.5, 8.4, 9.0], "r²SCAN+rVV10": [7.6, 8.5, 9.2], "optB88-vdW": [6.9, 8.0, 8.7], "RPBE": [6.1, 7.3, 8.1], "range": [1.5, 1.2, 1.1], "range_without_RPBE": [0.7, 0.5, 0.5]}}, "backward": {"rev-vdW-DF2_zero_point_change_to_the_top_eV": 0.02, "rev-vdW-DF2_prefactor_over_the_top_at_300_°C_per_s": "6.1e+12", "log10_rate_constant_per_s": {"rev-vdW-DF2": [4.2, 5.7, 6.8], "r²SCAN+rVV10": [3.6, 5.2, 6.4], "optB88-vdW": [4.2, 5.7, 6.8], "RPBE": [4.4, 5.9, 6.9], "range": [0.8, 0.7, 0.5], "range_without_RPBE": [0.6, 0.5, 0.4]}}}, "in_rev-vdW-DF2": {"apart": {"CH3CHCHC*": "C to 2 Ir; C to 1 Ir (×2)", "CH3CCHC*": "C to 2 Ir (×2); C to 1 Ir", "H*": "H to 2 Ir"}, "along_the_path": {"before": {"eV_against_the_top_on_the_structures_mesh": -0.59, "parting_C4–H5_Å": 1.1, "bonded": "C to 2 Ir; C to 1 Ir (×2)"}, "top": {"eV_against_the_top_on_the_structures_mesh": 0.0, "parting_C4–H5_Å": 1.39, "bonded": "C to 2 Ir (×2); C to 1 Ir; H to 1 Ir"}, "after": {"eV_against_the_top_on_the_structures_mesh": -0.73, "parting_C4–H5_Å": 2.72, "bonded": "C to 2 Ir (×2); C to 1 Ir; H to 2 Ir"}}, "at_the_top": {"bonds_to_the_slab_Å": {"C1–Ir(s)": [1.93, 1.94], "C2–Ir(s)": [2.29], "C4–Ir(s)": [2.18, 2.2], "H5–Ir(s)": [1.68]}, "own_bonds_Å": {"C1–C2": 1.44, "C2–H3": 1.09, "C2–C4": 1.44, "C4–H5": 1.39, "C4–C6": 1.51, "C6–H7": 1.1, "C6–H8": 1.1, "C6–H9": 1.1}, "bader_charge_e": -0.35, "bader_charges_e": {"C1": -0.32, "C2": -0.06, "H3": 0.08, "C4": -0.19, "H5": 0.03, "C6": 0.03, "H7": 0.03, "H8": 0.03, "H9": 0.02}, "work_function_eV": {"clean": 5.81, "with_it": 5.07}, "d_band_centre_of_the_bonded_atoms_when_clean_eV": -2.02, "largest_move_of_a_slab_atom_Å": 0.21, "wavenumbers_cm-1": "467i 136 151 186 246 302 374 468 482 584 646 691 806 928 1001 1033 1140 1194 1339 1351 1403 1412 1895 2903 2962 3001 3045", "structure_Å": "C1 0.00 0.00 1.31; C2 -0.49 1.15 2.03; H3 -1.23 1.02 2.83; C4 0.16 2.41 1.81; H5 1.53 2.17 1.81; C6 0.03 3.51 2.84; H7 -1.00 3.55 3.22; H8 0.28 4.50 2.42; H9 0.71 3.32 3.69; Ir(s) -1.35 -0.61 0.06; Ir(s) 1.45 -0.52 0.14; Ir(s) -1.29 2.26 0.19; Ir(s) 1.57 2.29 0.13"}}, "run_times": ["a search for a fragment's poses with the learned potential PET-MAD (89 atoms): 975 s on 16 vCPUs (Intel Xeon).", "a search for a step's saddles with the learned potential PET-MAD (89 atoms): 1,544 s on 16 vCPUs (Intel Xeon).", "rev-vdW-DF2 search for a saddle and its ends in our DFT code, with the learned potential PET-MAD choosing the steps (89 atoms): 1,177 s on 16 vCPUs (AMD EPYC).", "rev-vdW-DF2 relaxation of a slab in our DFT code (80 atoms): 58 s on 16 vCPUs (Intel Xeon).", "rev-vdW-DF2 single point on a slab in our DFT code, with a search for lower electronic states, 3 runs (80 to 89 atoms): 29 to 641 s each on 16 vCPUs (AMD EPYC, Intel Xeon).", "r²SCAN+rVV10 single point on a slab in our DFT code, with a search for lower electronic states, 2 runs (80 to 89 atoms): 193 to 334 s each on 16 vCPUs (AMD EPYC, Intel Xeon).", "optB88-vdW single point on a slab in our DFT code, with a search for lower electronic states, 2 runs (80 to 89 atoms): 49 to 81 s each on 16 vCPUs (AMD EPYC).", "RPBE single point on a slab in our DFT code, with a search for lower electronic states, 2 runs (80 to 89 atoms): 56 to 63 s each on 16 vCPUs (AMD EPYC).", "searches for saddles and their ends with a learned potential, and not DFT (89 atoms): 17 s on one shared H100.", "rev-vdW-DF2 force constants of an adsorbate by finite differences in our DFT code, 2 runs (89 atoms): 677 to 699 s each on 16 vCPUs (AMD EPYC)."]}